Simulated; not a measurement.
{"formula": "La2Pt4In3", "space_group": "Cmce", "property": "optical response and colour of a metal", "method": {"name": "r²SCAN", "program": "dft", "known_error": "In our tests on 21 metals, its reflectance near 633 nm missed the measured one by 4 percentage points in the median, but by 19 to 28 in copper, TiN and AuAl₂, and in an earlier test by 38 in VN."}, "notes": ["The spectrum is that of independent particles, without local fields or spin–orbit coupling. The free electrons' damping isn't calculated, but taken as 0.1 eV. The transitions between bands are smeared by 0.1 eV, and their lifetimes, which would smooth peaks and dips, are left out.", "A reflectance is a flat surface's at normal incidence, and the colour is that of its mirror reflection in daylight. They and ε are means over polarisations. The film is free-standing and has that mean ε, and the sunlight is AM1.5G. The sphere is far smaller than the wavelength, and a value for a range is a mean over photon energy.", "r²SCAN misplaces the f levels of La, so the transitions from or to them are unreliable.", "The lowest plasmon is taken as the first energy at which ε₁ rises through zero with an ε₂ under 2, or under 5 if that zero is sharp. The strongest peak of energy loss can lie far higher. Over 8 eV ε₁ often grazes zero, so the plasmon can be many eV wide, and another zero could have counted. Its energy hasn't been tested against measurement."], "structure": {"cell": {"a": 6.028, "b": 17.013, "c": 7.564}, "sites": [["La", "8f", 0, 0.1032, 0.4137], ["Pt", "8e", 0.25, 0.4291, 0.25], ["Pt", "8f", 0, 0.1675, 0.0261], ["In", "4a", 0, 0, 0], ["In", "8e", 0.25, 0.265, 0.25]], "relaxed_in": "r²SCAN", "starting_structure": "a calculated one from the Alexandria database"}, "values": {"unscreened_plasma_energy_of_free_electrons_eV": 3.05, "least_unscreened_plasma_energy_over_polarisations_eV": 2.86, "polarisation_of_plasmon_and_onset": "along c", "lowest_plasmon_eV": 12.32, "interband_onset_eV": null, "reflectance_percent": {"450 nm": 46, "550 nm": 48, "633 nm": 53, "650 nm": 54}, "permittivity_at_633_nm": {"ε1": -2.4, "ε2": 16}, "interband_ε2": {"0.5 eV": 81, "0.75 eV": 55, "1 eV": 45, "1.25 eV": 30, "1.5 eV": 22, "2 eV": 15, "3 eV": 13, "5 eV": 8.4}, "plasmonic_quality_−ε1/ε2_at_633_nm": 0.15, "colour_CIELAB": {"L*": 76, "a*": 3, "b*": 3, "C*": 4}, "sunlight_absorbed_by_an_opaque_piece_percent": 42, "daylight_through_a_10_nm_film_percent": 30, "width_of_hyperbolic_range_eV": 0.0, "absorption_of_a_small_sphere_in_water_um2_per_um3": {"400 to 700 nm": 18, "700 to 1350 nm": 5.6}, "mean_interband_ε2_from_800_to_2500_nm": 43}, "ground_state": {"method": "r²SCAN", "program": "dft", "energy_above_hull_meV_per_atom": 31, "magnetic_order": "none"}, "notes_on_the_results": {"notes": ["The free electrons' plasma energy is 3.05 eV (3.1 along a, 2.9 along b and 3.2 along c). The plasmon is given for light polarised along c, where the crystal conducts best. That polarisation's ε₁ first rises through zero at 0.59 eV, but with an ε₂ of 68 that is too damped to count as a plasmon. The lowest zero that is sharp, or has little loss, is the plasmon at 12.32 eV.", "For light polarised along c, the ε₂ of the transitions between bands is already over 1 at 0.3 eV, the lowest energy that is looked at, so no onset is given. A clear window, in which it stays under 1 just above the plasmon, is looked for only where the plasmon lies under 5 eV.", "At 633 nm, depending on the polarisation, it reflects 52% along a, 54% along b and 54% along c, a contrast of 3 points by the unrounded values.", "The absorption of a small sphere of it in water has no strong, clear peak between 0.5 and 5 eV, but rises to 60 μm² per μm³ by 5 eV. The sphere's plasmon needs ε₁ near −3.5 and a small ε₂.", "From 2.26 eV to 4.03 eV, ε₁ is negative for one polarisation and positive for another, and that is the widest of several such stretches. But to count as hyperbolic it has to be larger in size than ε₂ in both, and no such range is 0.05 eV wide. Within that stretch it comes nearest at 3.68 eV, where ε is −1.4 + 10i along a, 1.3 + 10i along b and −0.59 + 12i along c."]}, "run_times": {"this_property": ["r²SCAN single point with independent-particle optics (18 atoms, 160 k-points, 80-point k-mesh for the optics, 332 bands, k·p interpolation between the k-points): 3.7 min on 16 vCPUs (Intel Xeon)."]}}